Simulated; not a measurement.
{"formula": "LiBeN2H5F4", "space_group": "Pna2_1", "property": "effective masses", "method": {"name": "r²SCAN without spin–orbit coupling or phonons, as the bare bands' conductivity masses, averaged over each edge's carriers at 300 K", "program": "The DFT code and BoltzTraP2 26.3.1", "known_error": "We have no test on bands as narrow as its holes', whose masses depend strongly on the functional, and whose real carriers often hop as small polarons, while in our tests the electrons' masses of 12 semiconductors were 8% off HSE06's."}, "notes": ["A carrier's mass is the harmonic mean over directions.", "The distance to the next band is the least at one k-point, among the states within 0.1 eV of the edge.", "Values are capped at 50 mₑ. A heavier mass is only rough, and the interpolation's noise can make it far too light.", "Coordinates of k are in the reciprocal axes of the conventional cell.", "The remaining notes are on the crystal's structure and ground state.", "The gap in r²SCAN is typically 20 to 30% too narrow, by our tests."], "structure": {"cell": {"a": 9.789, "b": 8.807, "c": 5.046}, "sites": [["Li", "4a", 0.1817, 0.0635, 0], ["Be", "4a", 0.158, 0.8712, 0.4995], ["N", "4a", 0.0222, 0.5868, 0.9861], ["N", "4a", 0.0562, 0.275, 0.4916], ["H", "4a", 0.0099, 0.5397, 0.8009], ["H", "4a", 0.0265, 0.1986, 0.349], ["H", "4a", 0.0463, 0.2265, 0.6766], ["H", "4a", 0.122, 0.6174, 0.0039], ["H", "4a", 0.1575, 0.3009, 0.4593], ["F", "4a", -0.0025, 0.8587, 0.4821], ["F", "4a", 0.195, 0.8868, 0.8003], ["F", "4a", 0.2029, 0.015, 0.3496], ["F", "4a", 0.2215, 0.7274, 0.3803]], "relaxed_in": "r²SCAN", "starting_structure": "a measured one from the Crystallography Open Database"}, "values": {"electron_mass_mₑ": 1.1, "electron_masses_by_direction_mₑ": {"along c": 0.69, "along a": 0.98, "along b": 3.0}, "electron_density_of_states_mass_mₑ": 1.8, "effective_density_of_conduction_states_at_300_K_per_cm3": 5.9e+19, "conduction_bottom_at": "near k = (0, 0.17, 0)", "distance_to_the_next_conduction_band_eV": 0.06, "hole_mass_mₑ": 6.5, "hole_masses_by_direction_mₑ": {"along c": 2.2, "along b": "over 50", "along a": "over 50"}, "hole_density_of_states_mass_mₑ": 14, "effective_density_of_valence_states_at_300_K_per_cm3": 1.2e+21, "valence_top_at": "near k = (0, 0.17, 0)", "distance_to_the_next_valence_band_eV": 0.0}, "ground_state": {"method": "r²SCAN", "program": "dft", "energy_above_hull_meV_per_atom": 107, "magnetic_order": "none"}, "notes_on_the_results": {"notes": ["Holes, whose edge lies at a point near k = (0, 0.17, 0): 2.18 mₑ along c, 320 along b and 420 along a, with a harmonic mean of 6.46. Their density-of-states mass, with all bands and valleys, is 13.5 mₑ. At the edge's own wavevector, the next band lies 0.02 eV lower. Among the states within 0.1 eV of the edge, that vertical distance falls to zero."]}, "run_times": {"this_property": ["r²SCAN single point with band energies, 6 runs (52 atoms, 24 k-points): from 20 s (bands at 35 k-points) to 81 s (bands at 320 k-points) on 16 vCPUs (AMD EPYC), summing to 4.6 min.", "r²SCAN single point with band energies (52 atoms, 24 k-points, bands at 2 k-points): 23 s on 4 vCPUs (AMD EPYC).", "BoltzTraP2, band interpolation and Boltzmann transport (52 atoms, 6 bands, 389 irreducible k-points): 10 s on 4 vCPUs (Intel Xeon).", "Together these used 76 vCPU-minutes."]}}